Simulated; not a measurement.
{"formula": "Pt3CuAg2", "space_group": "P-3m1", "property": "surface energy and work function", "of": {"face": "(0 0 0 1)", "terminations": ["Ag, with Pt at 2.39 Å and Ag at 4.78 Å beneath it as cut", "Pt, with Cu at 2.07 Å beneath it as cut"]}, "method": {"name": "r²SCAN on a slab", "program": "dft", "known_error": "In our r²SCAN tests, work functions were 0.2 eV too low on average and up to 0.7 (37 faces of 16 crystals), and five elements' mean surface energies within 21% of measurement; compounds' are untested."}, "notes": ["The surface stress is rough: in our test on one face of a metal, it went from 0.8 to 1.9 N/m with the mesh and the thickness.", "The cut breaks 45.0 Pt–Ag (2.88 Å) bonds per nm², for the two new faces together.", "The slab's two sides differ, so its energy and stress are their means, and any pair of numbers is in the order of the terminations.", "The slab is bare and stoichiometric. A learned potential (PET-OMat) chose its cut and starting positions, from which r²SCAN relaxed it, with its middle held. A reconstruction may have been missed, and no other thickness was tried.", "The values leave out spin–orbit coupling."], "structure": {"cell": {"a": 2.773, "c": 13.713}, "sites": [["Pt", "1a", 0, 0, 0], ["Pt", "2d", "1/3", "2/3", 0.3488], ["Cu", "1b", 0, 0, 0.5], ["Ag", "2d", "1/3", "2/3", 0.8259]], "relaxed_in": "r²SCAN", "starting_structure": "a calculated one from the Open Quantum Materials Database", "slab": {"atoms": 6, "thickness_A": 13.7, "surface_cell": {"a": 2.77, "b": 2.77, "gamma": 120.0}}}, "values": {"mean_surface_energy_J_per_m2": 1.23, "work_function_eV": [4.74, 5.72], "mean_tensile_surface_stress_averaged_over_directions_N_per_m": 3.2, "outer_atoms_move_out_from_slab_middle_A": [{"Ag": 0.03}, {"Pt": 0.01}]}, "ground_state": {"method": "r²SCAN", "program": "dft", "energy_above_hull_meV_per_atom": 4, "magnetic_order": "none"}, "notes_on_the_results": {"notes": ["Another cut of this face gives 1.26 J/m², as the mean of its two sides."]}, "run_times": {"this_property": ["The learned potential PET-OMat, first guess at the structure, which DFT may not use (6 atoms): 8 s on 4 vCPUs (AMD EPYC).", "The learned potential PET-OMat, screening and relaxations of candidate slabs, 3 runs (at most 112 atoms): from 36 s (1 face) to 2.5 min (14 faces) on 16 vCPUs, summing to 4.0 min.", "r²SCAN relaxation in a fixed cell, 2 runs (6 atoms, 169 k-points, cell with vacuum, 4 steps): 11 to 13 s each on 4 vCPUs (Intel Xeon).", "r²SCAN relaxation in a fixed cell, 4 runs (cell with vacuum, 4 steps): from 30 s (30 atoms, 39 k-points) to 5.3 min (60 atoms, 26 k-points) on 16 vCPUs (Intel Xeon), summing to 11 min.", "r²SCAN single point, 5 runs (6 atoms): from 14 s (400 k-points, cell with vacuum) to 91 s (2,240 k-points) on 4 vCPUs (Intel Xeon), summing to 3.8 min.", "r²SCAN single point, 5 runs: from 50 s (30 atoms, 80 k-points, cell with vacuum) to 2.4 min (60 atoms, 40 k-points, cell with vacuum) on 16 vCPUs (Intel Xeon), summing to 7.9 min.", "Together these used 6.3 vCPU-hours.", "These runs were for 6 cuts of its faces together."]}}